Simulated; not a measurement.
{"formula": "NdCu9Al2", "space_group": "I4_1/amd", "property": "electric field gradients and quadrupole couplings", "method": {"name": "r²SCAN", "program": "our DFT code", "known_error": "In our tests on 74 crystals, 83 quadrupole couplings of various elements lay typically 10% from the measured ones, and within 25% four times in five, though small ones can be far off."}, "notes": ["In our tests on five metals of lanthanides with 4f in the core, each relaxed in both codes, our DFT code's and VASP's gradients at atoms other than the lanthanide and Pt differed by up to a quarter, and small ones and their asymmetries by more.", "The remaining notes are on the crystal's structure and ground state.", "Nd is calculated as trivalent, with its 4f electrons held in the core, so their moment and levels are left out. Its PAW file is pslibrary's, regenerated with an added f projector that was set by agreement with VASP."], "caution": "Some of these results are doubtful; see the notes after them.", "structure": {"origin_choice": 2, "cell": {"a": 10.058, "c": 6.582}, "sites": [["Nd", "4a", 0, 0.75, 0.125], ["Cu", "4b", 0, 0.25, 0.375], ["Cu", "32i", 0.1234, 0.0414, 0.1834], ["Al", "8d", 0, 0, 0.5]], "relaxed_in": "r²SCAN", "starting_structure": "a calculated one from the Materials Project"}, "values": {"sites": null}, "ground_state": {"method": "r²SCAN", "program": "our DFT code", "energy_above_hull_meV_per_atom": 17, "magnetic_order_without_4f_moments": "none"}, "notes_on_the_results": {"notes": ["The gradients are for atoms at rest. Vzz is the tensor's principal value of largest size, in 10²¹ V/m², and η its asymmetry. C_Q is the size of eQVzz/h, for ⁶³Cu, which has spin 3/2 and Q = −220 mb (Stone, IAEA, INDC(NDS)-0833, 2021). A site's number counts its element's sites in the structure's order. None is given as a value, since a gradient at Cu didn't settle.", "The gradient at Cu1 didn't settle, since its Vzz of about +0.16 changes by 0.07 on a coarser mesh of k-points.", "At Cu2, Vzz = +1.15 at 87° to its shortest bond (to Al) and η = 0.66, so ⁶³Cu has C_Q = 6.10 MHz and its NQR line at 3.26 MHz. A coarser mesh of k-points changes it by 7%.", "By Löwdin's projections, Cu2's d orbitals hold 9.75 electrons, and dxy + dx²−y² − (dxz + dyz)/2 − dz² is 0.00, with z along the axis of Vzz. These counts move charge from anions to cations, so they compare only between sites with like neighbours, and to about 0.03 electron. A positive imbalance makes Vzz more positive, but uneven p orbitals, which aren't counted, often outweigh it.", "Vzz at other sites: Nd +1.49, Al +1.25 (with η = 0.85, so of unsure sign). Vzz at Nd is unsure, since the 4f electrons are frozen as a round shell, which leaves out their own gradient.", "At another element's site that isn't called unsure, a coarser mesh of k-points may change the gradient by up to a quarter, or by 0.04 × 10²¹ V/m² where it is small."]}, "run_times": {"this_property": ["Our DFT code, r²SCAN single point with electric field gradients, 2 runs (24 atoms): 25 s (256 k-points) and 55 s (640 k-points) on 16 vCPUs.", "Our DFT code, r²SCAN single point (24 atoms, 256 k-points): 30 s on 16 vCPUs (AMD EPYC).", "Together these used 29 vCPU-minutes."]}}